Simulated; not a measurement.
{"formula": "K3Cd2ZnF9", "space_group": "P-3m1", "property": "relaxed structure and formation energy", "method": {"name": "r²SCAN", "program": "dft", "known_error": "On oxides and halides in our tests, it missed measured formation enthalpies by 0.07 eV per atom and volumes by 1% on average. Its competing phases and elements may have used any of our builds. Put on one zero, their energies agreed within 0.13 meV per atom in nine of ten, but about one magnetic run in fifty ended in another state."}, "notes": ["A learned potential took the relaxation's first steps, and DFT finished it. No distortion of lower symmetry was looked for, except any that an order of spins or orbitals brings, so the crystal may be unstable against one.", "The hull is built from a list of measured and predicted phases of these elements, in the same method. Most of those were relaxed by a learned potential and then loosely by DFT, which in a few left the potential's cell as it was.", "A label such as K1 counts that element's sites, in the structure's order.", "The formation energy is relative to bcc K, hcp Cd, hcp Zn and F₂ molecules.", "Our list of phases has no other structure of this formula, so none was compared.", "The gap of a halide in r²SCAN is typically 25 to 35% too narrow, by our tests."], "structure": {"cell": {"a": 6.029, "c": 7.404}, "sites": [["K", "1a", 0, 0, 0], ["K", "2d", "1/3", "2/3", 0.3328], ["Cd", "2d", "1/3", "2/3", 0.8209], ["Zn", "1b", 0, 0, 0.5], ["F", "3e", 0.5, 0, 0], ["F", "6i", 0.1585, 0.8415, 0.6558]], "relaxed_in": "r²SCAN", "before_relaxation": {"source": "a calculated one from the Alexandria database", "space_group": "P-3m1", "cell": {"a": 6.147, "c": 7.545}, "sites": [["K", "1a", 0, 0, 0], ["K", "2d", "1/3", "2/3", 0.3328], ["Cd", "2d", "1/3", "2/3", 0.8216], ["Zn", "1b", 0, 0, 0.5], ["F", "3e", 0.5, 0, 0], ["F", "6i", 0.1587, 0.8413, 0.656]]}}, "values": {"formation_energy_eV_per_atom": -2.732, "energy_above_hull_meV_per_atom": 18, "cohesive_energy_eV_per_atom": 3.67, "band_gap_eV": 3.96, "gap_is_direct": false, "least_direct_gap_eV": 4.32, "density_g_per_cm3": 4.12, "volume_Å3_per_atom": 15.54, "magnetic_order": "none", "dimensions_of_bonding": 3, "is_polar": false, "nearest_neighbours_Å": {"Zn–F": 2.02, "Cd–F": 2.19, "K–F": 3.01}, "neighbours": {"K1": "12 F (6 at 3.01 and 6 at 3.04 Å) [KF₁₂ cuboctahedron]", "K2": "12 F (3 at 3.01 and 9 at 3.02 Å) [KF₁₂ cuboctahedron]", "Cd": "6 F (3 at 2.19 and 3 at 2.20 Å) [CdF₆ octahedron]", "Zn": "6 F at 2.02 Å [ZnF₆ octahedron]", "F1": "2 Cd at 2.19 Å (180° apart) and 4 K (2 at 3.01 and 2 at 3.02 Å)", "F2": "1 Zn at 2.02 Å, 1 Cd at 2.20 Å (Zn–F–Cd 179°) and 4 K (1 at 3.01, 2 at 3.02 and 1 at 3.04 Å)"}, "shortest_distances_of_other_pairs_Å": {"K–Cd": 3.61, "K–Zn": 3.69}, "lowest_mixture_of_other_formulas": [{"formula": "KCdF3", "space_group": "Pnma", "share_of_atoms": 0.667, "formation_energy_eV_per_atom": -2.707, "structure_is_from": "the Materials Project"}, {"formula": "KZnF3", "space_group": "Pm-3m", "share_of_atoms": 0.333, "formation_energy_eV_per_atom": -2.836, "structure_is_from": "the Materials Project"}], "energy_above_that_mixture_meV_per_atom": 18}, "notes_on_the_results": {"notes": ["Through its 6 F, Cd shares corners with 3 Cd (Cd–F–Cd 180°) and 3 Zn. Through its 6 F, Zn shares corners with 6 Cd. That count leaves out K.", "No moments survive from a start with parallel spins.", "The band gap is indirect, from A to Γ. The least direct gap lies at a point near k = (0.06, 0, 0.12). Here k is in the reciprocal axes of the conventional cell."]}, "run_times": {"relaxation_and_ground_state": ["The learned potential PET-MAD, first guess at the structure, which DFT may not use (15 atoms): 18 s on 4 vCPUs (AMD EPYC).", "r²SCAN single point, 2 runs (15 atoms): 15 s (144 k-points) and 17 s (36 k-points, spin-polarised) on 4 vCPUs (Intel Xeon).", "r²SCAN relaxation (15 atoms, 36 k-points, 5 steps): 10 s on 4 vCPUs (Intel Xeon).", "r²SCAN single point with band energies, 3 runs (15 atoms, 36 k-points): from 9 s (bands at 18 k-points) to 23 s (bands at 38 k-points) on 4 vCPUs (Intel Xeon), summing to 45 s.", "Together these used 7.0 vCPU-minutes."]}}